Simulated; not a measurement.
{"formula": "VHTe2", "space_group": "R3m", "property": "spin–orbit splittings at the band edges", "method": {"name": "r²SCAN with spin–orbit coupling", "program": "dft", "known_error": "In our tests on 11 semiconductors with no atom heavier than tellurium, r²SCAN's split-off energies were typically 5% under the measured ones (in Carrier and Wei, arXiv:cond-mat/0403409), while its gaps are usually too narrow, and its spin splittings have had only one test against measurement (Sakano et al., arXiv:1205.3005)."}, "notes": ["The bands, and so the gap, were made self-consistent with spin–orbit coupling, with no atom moved.", "Coordinates of k are in the reciprocal axes of the conventional cell.", "The remaining notes are on the crystal's structure and ground state.", "Without spin–orbit coupling, a narrow gap in r²SCAN+rVV10 of a compound of Sb, Te, Hg or Tl can be too wide as well as too narrow."], "structure": {"cell": {"a": 3.447, "c": 21.906}, "sites": [["V", "3a", 0, 0, 0], ["H", "3a", 0, 0, 0.3331], ["Te", "3a", 0, 0, 0.5821], ["Te", "3a", 0, 0, 0.751]], "relaxed_in": "r²SCAN+rVV10", "starting_structure": "a guess, made by putting other elements into a known structure and scaling its cell"}, "values": {"r²SCAN_gap_without_the_coupling_eV": 0.88, "r²SCAN_gap_with_the_coupling_eV": 0.84, "valence_top_at": "near k = (0.5, 0.01, 0.5)", "conduction_bottom_at": "near k = (0.19, 0.2, 0.02)", "valence_spin_splitting_meV": 19, "valence_spin_splitting_coefficient_α_eV_Å": 0.62, "conduction_spin_splitting_meV": 41}, "ground_state": {"method": "r²SCAN+rVV10", "program": "dft", "energy_above_hull_meV_per_atom": 105, "magnetic_order": "none"}, "notes_on_the_results": {"notes": ["Without the coupling, neither edge is a threefold level that lies clear of the other bands, so no split-off energy is given.", "Spins at the valence edge: the band's two branches lie 19 meV apart. The edge lies 0.015 Å⁻¹ from the zone-boundary point k = (0.5, 0, 0.5), where time reversal makes them meet, and 5.0 meV higher than the band there. Near that point they part by 2αk, with a linear coefficient α of 0.62 eV Å along [0 1 0] and next to nothing across it. The spins keep mostly to one axis, roughly along [3 1 1]. Their component along it makes up 100% of their squared length, with each direction of k weighted by its splitting squared. The points that are equivalent to it, or nearly, have other axes, and over them all the share is 81%. Rashba's pattern makes up 49% of the spins' squared length, with the same weights.", "Spins at the conduction edge: the band's two branches lie 41 meV apart. The edge is a valley away from the k-points at which time reversal makes them meet, so it has no linear coefficient."]}, "run_times": {"this_property": ["r²SCAN single point, 2 runs (4 atoms): 4 s (196 k-points) and 10 s (578 k-points) on 4 vCPUs.", "r²SCAN single point with band energies, 4 runs (4 atoms, 196 k-points): from 8 s (bands at 19 k-points) to 11 s (bands at 71 k-points) on 4 vCPUs (Intel Xeon), summing to 38 s.", "r²SCAN+SOC single point with band energies (4 atoms, 196 k-points, with a search for the band edges over many further k-points): 29 s on 4 vCPUs (Intel Xeon).", "Together these used 5.4 vCPU-minutes."]}}